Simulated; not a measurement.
{"step": "CoCp2* → Co(Cp)* + (Cp)*", "covered_by": "N(CH3)2*, 4 in the cell, or 2.6 a nm²", "abbreviations": {"Cp": "cyclopentadienyl, C5H5"}, "face": "CoSi(100)", "about": "Part of a network of reactions for the thermal atomic layer deposition of CoSi on itself. The slab was cut from the crystal at rev-vdW-DF2's lattice (a = 4.419 Å), and is 7.5 Å thick, with its lowest 50% of atoms held and Co and Si outermost. In rev-vdW-DF2 it had the lowest surface energy, by only 1 to 3%, of 29 endings of 6 low-index faces that aren't polar, each in its smallest cell, at chemical potentials midway between those of the film's equilibria with its two neighbouring solids. In rev-vdW-DF2's tests of this slab with Cl, CO and an adatom, a finer k-mesh than the energies' moved an energy of adsorption by up to 0.008 eV (0.5%), a wider cell (where the site was the same) by 0.005 eV (0.3%), and more held layers by 0.01 eV (0.7%), where the percentages are of those energies' mean size. The clean slab has no moment in rev-vdW-DF2, but r²SCAN+rVV10 has a magnetic state that is 20 meV an atom lower, which isn't used.", "method": "Plane-wave PAW DFT in our DFT code. rev-vdW-DF2 made the structures and vibrations, from starts that learned potentials proposed, and r²SCAN+rVV10, optB88-vdW and RPBE are single points on those structures. optB88-vdW is close kin to rev-vdW-DF2, so their agreement shows little. RPBE has no dispersion, so it binds large fragments too weakly, to the slab and to each other. A star marks what is adsorbed. Energies are electronic, with no zero-point energy unless they say so. PET-MAD ran with D3 dispersion. The slab is Co64Si64, with its lowest 64 atoms held, in a cell of 1.56 nm² by 27.5 Å, with a dipole correction. Its k-mesh is 2×2 shifted for structures and 2×2 shifted for energies, which are extrapolated from a Gaussian smearing of 0.2 eV. Each energy had a search for lower electronic states. rev-vdW-DF2's also tested for a magnet, and the other methods have spin only where it found one. In a bond or a structure the slab's atoms are marked (s) and the layer's (l), and z is from the slab's highest atom under the layer alone. Atoms count as bonded within 1.22 times the sum of their covalent radii plus 0.1 Å, and hollows of different stacking aren't told apart. Wavenumbers are with the slab held still, so by the reduced mass the stretch of a bond to one of its atoms is too low, by up to about half where that atom is much the lighter. The layer is held still too, so the stretch of a heavy atom's bond to one of its light atoms can be several times too low. The layer's copies are spectators, and whatever the equation names is added to them. Every structure has that same count, which stay whole on the slab but are arranged anew, and its energy is taken against the layer alone, as its own search arranged it, which needn't be the lowest way. What is added can squeeze the spectators into the rest of a small cell, which can cost more than on a wide face at this coverage. Only a metal atom that is added, bare or in a complex, may bond to spectators, and not if one of its ligands is their like. Any other bond to one counts as another species, and so as another step. Whether such a layer would form, or last at a process's temperature, isn't tested here. Each reactant and product is at its lowest found, in a cell of its own with the whole layer. But CoCp2* was sought by landing the free molecule, so a lower form may lie behind a barrier. A path may pass through such a form, and the values still count from the given one.", "the_layer_alone_in_rev-vdW-DF2": {"copies_by_their_bonds": {"N to 1 Co and 1 Si": 4}}, "search": "The learned potential PET-MAD began 32 scans, tried tops in 112 further arrangements of the spectators, and refined the lowest. DFT tried 2 of its lowest paths, and a lower one may exist. Moves between sites, of the spectators too, are taken to be faster than the step.", "known_errors": ["Against 15 barriers of small molecules on Ru, Rh, Ir and NiAl, derived from measurements (three are those of functionals that match molecular beams, one of them RPBE), the mean absolute error was 0.41 eV (46% of the mean size) in rev-vdW-DF2, 0.50 (55%) in r²SCAN+rVV10, 0.35 (39%) in optB88-vdW and 0.16 (18%) in RPBE. On average rev-vdW-DF2 put the 7 from the gas 0.56 eV (77%) too low, the 5 splittings on the surface 0.29 eV (31%) too low and the 3 recombinations 0.28 eV (22%) too high. In rev-vdW-DF2, 29 differences between them of over 0.2 eV (0.87 on average) were 58% off, and 86% had the right sign. So rev-vdW-DF2 missed our pass mark (0.2 eV and 25%, with differences under 50% off and 85% right in sign). RPBE met it. Trends between faces are barely tested. No measured case had a halogen, a precursor or a large ligand, or was on Mo or a silicide.", "In all 26 whole reactions that were checked against tabulated enthalpies (of metal halides, carbonyls and RuO₄), all four methods put the way from the gaseous precursor to the film too far uphill, by a mean 1.6 to 1.9 eV a molecule (47% to 57% of the mean size). Their spread doesn't show this error, and how it's shared among the steps is unknown.", "That check is of clean faces. Among spectators only two values were checked, water's binding among O on Ru and CO's barrier to burning among O on Rh (with 0.44 of a layer, against the measured 0.5), and the mean absolute error was 0.18 eV (20% of the mean size) in rev-vdW-DF2, 0.33 (37%) in r²SCAN+rVV10, 0.18 (21%) in optB88-vdW and 0.27 (30%) in RPBE. These are too few for a pass.", "A lower arrangement may exist. A fragment that is no step's reactant has seldom had such a start.", "Of 161 random states and tops on covered faces, a search twice as long from another seed found one lower by over 0.1 eV for 29 (18%), by 1.12 eV at most, and only a higher one for 25. It found one for 1 of the 2 that had none.", "In 14 random cases with no spin in the narrower cells, VASP's r²SCAN+rVV10 gave the saddles' heights over their two ends within 0.008 eV of this program's on average (1.0% of their mean size), and 0.04 eV at worst."], "outcome": "The top is a saddle that was converged on DFT's forces, with a negative curvature along its mode. DFT relaxations from its two sides gave the structures before and after it. Those could stop at 0.05 eV/Å, so either may be a shelf and no true minimum. It's the highest point of a path of several stages, not all of which DFT followed. The reactants are still whole on both sides of this saddle, so it only changes how they're bound. ", "top_above_the_reactants_eV": {"covered": {"rev-vdW-DF2": 1.52, "r²SCAN+rVV10": 1.61, "optB88-vdW": 1.46, "RPBE": 1.78, "range": "0.32 eV, 20% of their mean size (0.15 eV without RPBE)"}}, "top_above_the_free_molecule_eV": {"covered": {"rev-vdW-DF2": 0.52, "optB88-vdW": 0.37, "RPBE": 2.38, "range": "2.01 eV, 184% of their mean size (0.15 eV without RPBE)", "signs": "agree"}}, "rates": {"about": "By transition-state theory, at kT/h over the highest in free energy of the top and the two sides, with no tunnelling, diffusion or count of equivalent paths. Where two fragments meet, a constant is per site, and is to be multiplied by both coverages. The adsorbate's atoms vibrate harmonically on a rigid slab, with imaginary modes and those under 50 cm⁻¹ raised to that, which understates the entropy of what is loosely bound. They leave out the layer's own vibrations and the entropy of its arrangements. The products apart have no energy here, so no rise to them is counted.", "°C": [200, 300, 400], "forward": {"rev-vdW-DF2_zero_point_change_to_the_top_eV": -0.08, "rev-vdW-DF2_prefactor_over_the_top_at_300_°C_per_s": "6.9e+12", "log10_rate_constant_per_s": {"rev-vdW-DF2": [-2.6, 0.2, 2.1], "r²SCAN+rVV10": [-3.5, -0.6, 1.4], "optB88-vdW": [-2.0, 0.7, 2.5], "RPBE": [-5.4, -2.2, 0.1], "range": [3.4, 2.9, 2.4], "range_without_RPBE": [1.5, 1.3, 1.1]}}, "from_the_gas": {"about": "Of an ideal gas that is trapped at every collision, and then either leaves or takes this step, on 15 sites a nm². It assumes a free way to where the path begins, which may be a ready hole in the layer, so the real chance may be orders of magnitude lower.", "collisions_per_site_and_s_at_10_Pa": [5900.0, 5300.0, 4900.0], "log10_chance_per_collision_if_the_way_in_is_free": {"rev-vdW-DF2": [-10.9, -9.8, -9.0], "optB88-vdW": [-9.4, -8.6, -8.0], "RPBE": [-30.8, -26.2, -23.0], "range": [21.4, 17.6, 15.0], "range_without_RPBE": [1.5, 1.2, 1.0]}}}, "in_rev-vdW-DF2": {"apart": {"CoCp2*": "C to 1 Co (×2)"}, "along_the_path": {"before": {"eV_against_the_top_on_the_structures_mesh": -1.24, "parting_Co1–C16_Å": 2.24, "bonded": "C to 1 Co; H to 1 Co"}, "top": {"eV_against_the_top_on_the_structures_mesh": 0.0, "parting_Co1–C16_Å": 2.01, "bonded": "H to 1 Co"}, "after": {"eV_against_the_top_on_the_structures_mesh": -0.97, "parting_Co1–C16_Å": 2.99, "bonded": "Co to 1 Co and 1 Si; C to 1 Co"}}, "at_the_top": {"bonds_to_the_slab_Å": {"H17–Co(s)": [1.83]}, "own_bonds_Å": {"Co1–C2": 2.07, "Co1–C4": 2.06, "C2–C4": 1.42, "Co1–C6": 2.0, "C4–C6": 1.44, "Co1–C8": 2.06, "C6–C8": 1.44, "Co1–C10": 2.06, "C2–C10": 1.44, "C8–C10": 1.44, "C12–C14": 1.44, "Co1–C16": 2.01, "C14–C16": 1.42, "Co1–C18": 2.16, "C16–C18": 1.44, "C12–C20": 1.38, "C18–C20": 1.45}, "bader_charge_e": -0.11, "bader_charges_e": {"Co1": 0.58, "C2": -0.09, "C4": -0.08, "C6": -0.11, "C8": -0.16, "C10": -0.12, "C12": -0.05, "C14": -0.09, "C16": -0.26, "C18": -0.13, "C20": -0.05}, "work_function_eV": {"the_layer_alone": 3.68, "with_it": 3.52}, "moment_of_the_cell_μB": 0.01, "wavenumbers_cm-1": "117i 39 50 54 76 84 98 114 142 166 221 307 330 378 403 550 558 574 593 703 725 749 779 783 790 803 808 819 826 854 864 870 877 946 949 991 994 1016 1017 1038 1044 1100 1106 1217 1218 1302 1310 1327 1334 1363 1374 1406 1460 2682 2981 3095 3104 3109 3124 3128 3132 3147 3151", "to_the_nearest_spectators_Å": ["H7–H(l) 2.17", "H11–H(l) 2.31", "H11–H(l) 2.35"]}}, "notes": ["The clean face's top is no saddle.", "In RPBE the reactant lies above the free molecule at this structure, so barriers and rates from that state mean little there."], "doubts": ["Some of these results are doubtful; see the notes after them."], "notes_on_the_results": {"doubts": ["CoCp2* has a moment, but r²SCAN+rVV10 would make the whole slab a magnet. So that method ran without spin, and its energy includes rev-vdW-DF2's change with spin, of -0.02 eV.", "CoCp2* on the clean face has a moment, but r²SCAN+rVV10 would make the whole slab a magnet. So that method ran without spin, and its energy includes rev-vdW-DF2's change with spin, of -0.00 eV.", "The top has a moment, but r²SCAN+rVV10 would make the whole slab a magnet. So that method ran without spin, and its energy includes rev-vdW-DF2's change with spin, of -0.00 eV.", "The clean face's top has a moment, but r²SCAN+rVV10 would make the whole slab a magnet. So that method ran without spin, and its energy includes rev-vdW-DF2's change with spin, of -0.12 eV."]}, "run_times": ["a search for a fragment's layers with the learned potential PET-MAD (218 atoms): 4,322 s on 16 vCPUs (AMD EPYC).", "anneals by molecular dynamics, and relaxations with a learned potential, and not DFT (164 atoms): 59 s on one shared H100.", "relaxations with a learned potential, and not DFT (164 atoms): 1 s on one shared H100.", "rev-vdW-DF2 relaxation of a slab in our DFT code, 4 runs (164 atoms): 173 to 251 s each on 16 vCPUs (Intel Xeon).", "rev-vdW-DF2 single point on a slab in our DFT code, with a search for lower electronic states, 5 runs (164 to 185 atoms): 137 to 3,114 s each on 16 vCPUs (AMD EPYC, Intel Xeon).", "a search for a fragment's poses with the learned potential PET-MAD (149 atoms): 1,443 s on 16 vCPUs (AMD EPYC).", "a search for a step's saddles with the learned potential PET-MAD, 2 runs (149 to 185 atoms): 4,596 to 7,662 s each on 16 vCPUs (AMD EPYC).", "a search for a fragment's poses among spectators with the learned potential PET-MAD (185 atoms): 621 s on 16 vCPUs (AMD EPYC).", "rev-vdW-DF2 search for a saddle and its ends in our DFT code, with the learned potential PET-MAD choosing the steps (185 atoms): 31,075 s on 16 vCPUs (AMD EPYC).", "r²SCAN+rVV10 single point on a slab in our DFT code, with a search for lower electronic states, 2 runs (164 to 185 atoms): 247 to 373 s each on 16 vCPUs (AMD EPYC, Intel Xeon).", "optB88-vdW single point on a slab in our DFT code, with a search for lower electronic states, 2 runs (164 to 185 atoms): 182 to 1,764 s each on 16 vCPUs (Intel Xeon).", "RPBE single point on a slab in our DFT code, with a search for lower electronic states, 2 runs (164 to 185 atoms): 53 to 2,791 s each on 16 vCPUs (AMD EPYC, Intel Xeon).", "rev-vdW-DF2 force constants of an adsorbate by finite differences in our DFT code, 4 runs (185 atoms): 2,473 to 5,210 s each on 16 vCPUs (AMD EPYC, Intel Xeon)."]}